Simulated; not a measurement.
{"formula": "Tm3Au3Sb4", "space_group": "I-43d", "property": "Bader charges", "method": {"name": "r²SCAN, with Bader's analysis of the density", "program": "our DFT code", "known_error": "In our tests on ten compounds of lanthanides with 4f in the core, our DFT code's charge on the lanthanide was 0.03 to 0.08 e higher than VASP's, and no other element's differed by more."}, "notes": ["A Bader charge is not an oxidation state: in a salt it's usually smaller, and in an alloy it also counts how the atoms share the space.", "Our own script averages the atoms' charges, and gives any maximum of the density on a bond between two like atoms of a non-metal or metalloid to those atoms.", "The values leave out spin–orbit coupling.", "The remaining notes are on the crystal's structure and ground state.", "Tm is calculated as trivalent, with its 4f electrons held in the core, so their moment and levels are left out. Its PAW file is pslibrary's, regenerated with an added f projector that was set by agreement with VASP.", "Tm's empty 4f level may really lie below the conduction band, and narrow the gap.", "The ground state's values with spin–orbit coupling are our DFT code's without it, plus the changes that VASP finds in r²SCAN, since our DFT code can't add it with our PAW files that hold 4f electrons in the core."], "caution": "The crystal's structure or ground state is in some doubt; see the notes after the results.", "structure": {"cell": {"a": 9.811}, "sites": [["Tm", "12a", 0.375, 0, 0.25], ["Au", "12b", 0.875, 0, 0.25], ["Sb", "16c", 0.0885, 0.0885, 0.0885]], "relaxed_in": "r²SCAN", "starting_structure": "a calculated one from the Materials Project"}, "values": {"mean_charges_e": {"Tm": 1.74, "Au": -1.22, "Sb": -0.39}, "mean_basin_volumes_Å3": {"Tm": 16.2, "Au": 24.9, "Sb": 28.2}}, "ground_state": {"method": "r²SCAN", "program": "our DFT code", "energy_above_hull_meV_per_atom": 0, "magnetic_order_without_4f_moments": "none"}, "notes_on_the_results": {"notes": ["The remaining notes are on the crystal's structure and ground state.", "Without spin–orbit coupling, a narrow gap in r²SCAN of a compound of Sb, Te, Hg or Tl can be too wide as well as too narrow."]}, "run_times": {"this_property": ["Our DFT code, r²SCAN single point with Bader charges (20 atoms, 5×5×5 k-mesh): 62 s on 4 vCPUs (AMD EPYC)."]}}